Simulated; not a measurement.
{"material": "amorphous MgAl₂O₄", "defect": "interstitial N", "method": "These results are calculated by density functional theory, in the hybrid HSE06 unless a key names another functional. The film is modelled by 6 periodic cells, with no surface, which were chosen from 8 for a low energy and a wide gap. First the learned potential PET-MAD-S 1.6 quenched them from the melt at about 60 K/ps, with springs to keep hot anions from pairing. r²SCAN then aged each by keeping whichever of over 100 local disturbances lowered it, and r²SCAN+rVV10 relaxed it to zero stress. Plain r²SCAN then relaxed its atoms once more. Each site is a random hollow of a cell. The film only relaxes about the defect, and isn't melted or annealed with it, so an impurity that was there during growth may be bonded otherwise. The search can move the defect by a bond or more, and to another place at each charge. Our plane-wave PAW DFT code relaxed each charge at fixed volume and spin, first in r²SCAN (500 eV) from distorted starts and from the neighbouring charges' structures, and then in HSE06 (450 eV) from the best of those, at the k-point (¼, ¼, ¼), with Γ too for the band edges. Spin–orbit coupling and zero-point motion are left out. Charged cells have Kumagai and Oba's correction, and vertical levels that of Gake et al., both in our own code, with the film's dielectric constants from perturbation theory in r²SCAN, at Γ in one to three of its cells.", "known_error": "In our tests, mostly on vacancies, H and main-group guests in oxides and nitrides, a site's thermodynamic level in HSE06 moved by 0.05 eV in VASP at the same structures (root mean square), by 0.2 in a cell four times as large, and by 0.2 with 60% more starts, which moved a mean of six sites by 0.1. Most hardly moved, and a few by 1 eV or more. Those starts moved HSE06's vertical levels by 0.4 eV, and formation energies in both HSE06 and r²SCAN by 0.2, apart from two sites in Si₃N₄. Where we compared them, HSE06's gaps of such cells lay from about 1.5 eV under measured ones (SiO₂ and AlN) to about 1 over (Nb₂O₅), so whether a level near an edge is in a real film's gap isn't settled.", "check_against_measurements": "In HSE06, eleven vertical levels in amorphous oxides were 0.9 eV from measured absorption, photoemission and detrapping energies (root mean square), which misses our bar of 0.6, though an absorption also has the attraction that these leave out. The error in a change was 1.2 eV, against 2.1 for predicting none. HSE06's thermodynamic levels in two silicate glasses failed against redox potentials in melts: under 80% of pairs were in order, and changes were worse than predicting none. A melt compensates each charge and these cells don't, and the errors follow the defect's charge, by about 1 eV for each unit.", "definitions": "A level is the Fermi level at which two relaxed charges are equal in energy, whatever barrier lies between them. A vertical level keeps the atoms of its first charge, and has no attraction between electron and hole. Each method's edges are its own highest filled and lowest empty levels of the same cell with nothing added. They can be tail states, and they and the film's own traps can lie on the miscoordinated atoms that a fast quench leaves. U is the level at which a charge gains an electron less that at which it loses one. It is given only at sites where every carrier is on or beside the defect, so its mean needn't be the difference of the mean levels. A carrier counts as spread if under about half of it lies in a sphere of 15 atoms' volume. So small a cell can't hold a shallow, hydrogen-like state. A state with no unpaired electron is spin-restricted. Each method has its own state of each charge, which is the lowest that it found, except that one with a spread carrier has to be 0.7 eV lower to count, and one with a carrier trapped elsewhere 0.5 eV. Charges that weren't tried can be lower, as the film itself can trap further carriers. A bond is any contact within 0.45 Å of the covalent radii's sum that no third atom bridges at over 80°. Formation energies have the Fermi level at the method's own valence edge, and exchange atoms with N₂ molecules. They leave out what the glass itself gained, where undoing the defect shows a gain. An atom's spin or share is that in its Voronoi cell.", "charges_tried": ["+1", "0", "−1", "−2", "−3"], "site": "5 of 6", "place_angstrom": [8.54, 8.35, 3.02], "the_host_cells_atoms_by_number_of_bonds_in_r2scan": {"Al": {"4": 20, "5": 8, "6": 2}, "Mg": {"4": 2, "5": 10, "6": 3}, "O": {"2": 1, "3": 31, "4": 27, "5": 1}}, "structure_before_relaxing_made_from_the_r2scan_host": {"lattice_angstrom": [[10.273, 0.013, -0.194], [0.013, 10.474, -0.125], [-0.193, -0.126, 10.671]], "positions_angstrom": {"Al1": [0.0, 4.63, 5.77], "Al2": [-0.74, 8.29, 9.81], "Al3": [2.14, 2.19, 1.51], "Al4": [6.26, 0.18, 3.02], "Al5": [10.37, 5.87, 7.88], "Al6": [6.32, 7.61, 3.11], "Al7": [8.72, 0.2, 7.76], "Al8": [4.37, 4.16, 2.86], "Al9": [6.76, 8.3, 8.39], "Al10": [1.55, 3.83, 8.98], "Al11": [5.76, 2.62, 5.35], "Al12": [2.84, 1.79, 7.32], "Al13": [0.47, 4.34, 3.22], "Al14": [10.03, 9.59, 5.13], "Al15": [5.67, 7.75, 0.19], "Al16": [7.42, 4.69, 3.81], "Al17": [0.39, 2.0, 6.72], "Al18": [4.22, 7.07, 7.0], "Al19": [1.99, 5.23, 0.73], "Al20": [8.89, 7.08, 4.88], "Al21": [1.87, 9.85, 3.3], "Al22": [3.37, 7.09, 2.07], "Al23": [8.21, 9.26, 1.19], "Al24": [4.04, 2.25, 9.88], "Al25": [7.39, 5.6, 9.56], "Al26": [3.21, 9.49, 5.88], "Al27": [6.65, 3.67, 0.79], "Al28": [2.37, 7.4, 9.91], "Al29": [8.36, 1.2, 10.35], "Al30": [5.61, 0.79, 7.33], "Mg31": [6.28, 5.41, 6.61], "Mg32": [3.41, 10.07, 0.82], "Mg33": [1.05, 0.64, 9.88], "Mg34": [7.96, 3.09, 7.39], "Mg35": [3.9, 9.6, 8.66], "Mg36": [5.98, 0.21, 10.63], "Mg37": [9.9, 3.89, 0.16], "Mg38": [1.71, 7.2, 4.77], "Mg39": [6.58, 9.02, 5.76], "Mg40": [1.33, 8.95, 7.93], "Mg41": [2.93, 4.34, 5.94], "Mg42": [3.59, 1.8, 4.21], "Mg43": [4.37, 4.91, 9.1], "Mg44": [9.98, 1.05, 2.37], "Mg45": [0.39, 7.25, 2.09], "O46": [5.7, 1.5, 4.0], "O47": [10.15, 7.26, 3.76], "O48": [1.33, 4.84, 7.26], "O49": [9.46, 6.09, 6.3], "O50": [1.82, 7.02, 0.8], "O51": [4.99, 0.96, 9.04], "O52": [2.54, 5.44, 9.72], "O53": [7.84, 9.97, 10.31], "O54": [6.24, 9.16, 3.88], "O55": [4.87, 9.74, 6.64], "O56": [8.09, 7.31, 9.12], "O57": [8.47, 1.66, 8.68], "O58": [9.7, 8.46, 0.71], "O59": [0.56, 7.33, 8.94], "O60": [0.38, 5.21, 1.72], "O61": [7.21, 9.8, 7.57], "O62": [4.3, 3.75, 4.61], "O63": [-0.16, 4.63, 9.3], "O64": [9.19, 4.47, 3.9], "O65": [2.23, 8.13, 3.03], "O66": [3.18, 5.26, 2.06], "O67": [3.04, 1.4, 0.02], "O68": [9.75, 0.51, 6.35], "O69": [9.53, 3.25, 6.27], "O70": [-0.35, 9.75, 8.82], "O71": [7.2, 2.04, 0.5], "O72": [3.58, 2.65, 2.39], "O73": [1.2, 8.77, 5.97], "O74": [5.58, 8.85, 9.58], "O75": [4.86, 6.79, 2.92], "O76": [3.26, 3.12, 8.54], "O77": [2.59, 0.02, 7.49], "O78": [5.27, 10.39, 1.46], "O79": [1.7, 3.54, 0.2], "O80": [7.38, 6.5, 4.08], "O81": [0.81, 2.7, 2.74], "O82": [6.86, 1.73, 6.55], "O83": [6.26, 4.2, 2.49], "O84": [1.39, 5.01, 4.65], "O85": [1.92, 0.38, 2.01], "O86": [6.06, 7.38, 7.02], "O87": [0.24, 10.21, 3.8], "O88": [3.47, 7.71, 5.59], "O89": [10.11, 1.62, 0.37], "O90": [4.01, 7.94, 0.6], "O91": [4.95, 3.56, 10.54], "O92": [1.08, 2.06, 8.36], "O93": [7.18, 4.68, 8.12], "O94": [6.96, 7.98, 1.43], "O95": [2.16, 9.3, 9.86], "O96": [4.42, 1.91, 6.47], "O97": [6.82, 4.07, 5.32], "O98": [4.34, 5.33, 7.08], "O99": [3.04, -0.04, 4.55], "O100": [5.75, 6.18, 9.93], "O101": [3.27, 7.72, 8.31], "O102": [1.92, 2.39, 5.91], "O103": [8.03, 0.1, 2.45], "O104": [8.56, 8.67, 5.49], "O105": [8.01, 4.65, 0.22], "N106": [8.54, 8.35, 3.02]}}, "gap_in_hse06_ev": 5.15, "gap_in_r2scan_ev": 4.05, "levels": [{"charges": "+1/0", "above_valence_edge_in_hse06_ev": 2.59, "below_conduction_edge_in_hse06_ev": 2.56, "above_valence_edge_in_r2scan_ev": 1.73}, {"charges": "0/−1", "above_valence_edge_in_hse06_ev": 1.85, "below_conduction_edge_in_hse06_ev": 3.3, "above_valence_edge_in_r2scan_ev": 0.96}, {"charges": "−1/−2", "above_valence_edge_in_hse06_ev": 4.25, "below_conduction_edge_in_hse06_ev": 0.9, "above_valence_edge_in_r2scan_ev": 3.16}, {"charges": "−2/−3", "above_valence_edge_in_hse06_ev": 3.03, "below_conduction_edge_in_hse06_ev": 2.12, "above_valence_edge_in_r2scan_ev": 2.27}, {"charges": "+1/−1", "above_valence_edge_in_hse06_ev": 2.22, "below_conduction_edge_in_hse06_ev": 2.93, "above_valence_edge_in_r2scan_ev": 1.34}, {"charges": "−1/−3", "above_valence_edge_in_hse06_ev": 3.64, "below_conduction_edge_in_hse06_ev": 1.51, "above_valence_edge_in_r2scan_ev": 2.71}], "vertical_levels": [{"from_charge": "+1", "to_charge": "0", "above_valence_edge_in_hse06_ev": 5.29, "below_conduction_edge_in_hse06_ev": -0.14, "notes_on_hse06": ["Here it lies within the conduction band."]}, {"from_charge": "0", "to_charge": "+1", "above_valence_edge_in_hse06_ev": 0.12, "below_conduction_edge_in_hse06_ev": 5.03}, {"from_charge": "0", "to_charge": "−1", "above_valence_edge_in_hse06_ev": 5.44, "below_conduction_edge_in_hse06_ev": -0.29, "notes_on_hse06": ["Here it lies within the conduction band."]}, {"from_charge": "−1", "to_charge": "0", "above_valence_edge_in_hse06_ev": -0.17, "below_conduction_edge_in_hse06_ev": 5.31, "notes_on_hse06": ["Here it lies within the valence band."]}, {"from_charge": "−2", "to_charge": "−1", "above_valence_edge_in_hse06_ev": 0.89, "below_conduction_edge_in_hse06_ev": 4.26}, {"from_charge": "−2", "to_charge": "−3", "above_valence_edge_in_hse06_ev": 6.03, "below_conduction_edge_in_hse06_ev": -0.88, "notes_on_hse06": ["Here it lies within the conduction band."]}, {"from_charge": "−3", "to_charge": "−2", "above_valence_edge_in_hse06_ev": 1.5, "below_conduction_edge_in_hse06_ev": 3.65}], "u_by_charge_in_hse06_ev": {"0": -0.74, "−1": 2.4, "−2": -1.22}, "states_in_hse06": [{"charge": "+1", "unpaired_electrons": 2, "carriers": "on or beside the defect", "lowest_of_the_charges_tried_at_fermi_levels": "below 2.22 eV", "formation_energy_in_hse06_ev": 1.58, "formation_energy_in_r2scan_ev": 2.34, "correction_included_in_hse06_ev": 0.28, "bonds_of_the_added_N": "O at 1.22, Al at 1.92 Å", "new_bonds_between_anions": ["O103–N106 at 1.22 Å"], "atoms_with_most_spin": [{"atom": "N106", "spin": 1.09}, {"atom": "O103", "spin": 0.73, "from_the_added_atom_angstrom": 1.2, "bonds": "N at 1.22, Mg at 2.23 Å"}], "other_minima": [{"uncorrected_energy_over_this_in_hse06_ev": 0.06, "unpaired_electrons": 2}, {"uncorrected_energy_over_this_in_hse06_ev": 0.19, "unpaired_electrons": 0}, {"uncorrected_energy_over_this_in_hse06_ev": 0.39, "unpaired_electrons": 0}], "unpaired_electrons_tried_in_either_method": [0, 2], "starts": {"HSE06": 4, "r²SCAN": 28}, "largest_force_ev_per_angstrom": 0.028, "relaxed_positions_of_atoms_that_moved_over_0.15_angstrom": {"Al2": [-0.46, 8.13, 10.04], "Al3": [2.46, 3.32, 1.39], "Al4": [5.06, -0.18, 3.44], "Al5": [10.31, 6.12, 7.8], "Al6": [6.1, 7.29, 3.18], "Al7": [8.74, 0.07, 8.21], "Al8": [4.78, 4.28, 3.18], "Al9": [6.74, 8.11, 8.51], "Al10": [1.62, 3.85, 8.76], "Al11": [5.75, 2.47, 5.45], "Al13": [0.56, 4.66, 3.18], "Al14": [9.9, 9.88, 5.1], "Al15": [5.57, 7.63, 0.06], "Al16": [7.61, 4.54, 3.88], "Al17": [0.39, 1.76, 6.32], "Al19": [1.24, 5.55, 0.17], "Al21": [1.99, 9.48, 3.42], "Al22": [3.33, 6.67, 1.95], "Al23": [7.92, 9.06, 1.28], "Al25": [7.77, 5.6, 9.42], "Al26": [3.39, 9.53, 5.83], "Al27": [6.46, 3.78, 0.77], "Al28": [2.37, 7.48, 9.67], "Al29": [8.04, 1.29, 10.66], "Al30": [5.66, 0.74, 7.48], "Mg32": [2.9, 10.45, 0.81], "Mg33": [0.55, 1.52, 10.08], "Mg34": [8.06, 2.95, 7.41], "Mg36": [5.64, 0.16, 10.91], "Mg37": [9.59, 3.94, 0.35], "Mg40": [1.13, 9.6, 8.18], "Mg42": [3.36, 2.07, 4.15], "Mg43": [4.29, 5.2, 9.08], "Mg44": [10.4, 1.45, 2.59], "O46": [5.45, 1.35, 4.12], "O47": [10.16, 6.96, 3.64], "O48": [1.14, 4.81, 7.3], "O50": [1.21, 7.37, 0.22], "O51": [4.84, 0.93, 9.15], "O52": [2.28, 5.52, 9.48], "O53": [7.52, 10.13, 10.76], "O54": [5.78, 8.79, 4.0], "O56": [8.3, 7.4, 9.05], "O57": [8.48, 1.64, 8.95], "O58": [9.36, 8.31, 0.85], "O59": [0.7, 7.66, 8.46], "O60": [0.07, 5.37, 1.62], "O61": [7.26, 9.7, 7.73], "O62": [4.38, 3.72, 4.79], "O63": [-0.49, 5.33, 9.53], "O64": [9.34, 4.35, 3.93], "O65": [2.29, 7.79, 2.86], "O66": [2.53, 5.19, 1.52], "O67": [2.9, 1.87, 0.23], "O68": [9.94, 0.13, 6.87], "O69": [9.6, 3.12, 6.28], "O70": [-0.36, 9.88, 9.47], "O71": [6.7, 2.09, 0.49], "O72": [3.86, 3.06, 2.4], "O73": [1.17, 9.07, 4.94], "O75": [4.72, 6.14, 2.96], "O77": [2.58, -0.05, 7.28], "O78": [4.69, 10.22, 1.61], "O79": [1.24, 3.68, -0.17], "O81": [1.21, 3.08, 2.66], "O82": [6.91, 1.6, 6.62], "O83": [6.47, 4.16, 2.55], "O85": [1.46, 0.02, 2.28], "O87": [0.01, 11.43, 4.6], "O88": [3.32, 7.76, 5.68], "O89": [9.69, 1.99, 0.72], "O90": [3.91, 7.34, 0.45], "O91": [4.78, 3.85, 10.51], "O92": [1.15, 2.04, 8.2], "O93": [7.43, 4.64, 8.02], "O94": [6.6, 7.84, 1.53], "O95": [2.39, 9.36, 9.8], "O96": [4.49, 1.84, 6.64], "O97": [6.86, 3.91, 5.31], "O99": [3.39, -0.21, 4.31], "O100": [6.04, 6.37, 9.58], "O101": [3.62, 7.58, 8.41], "O102": [2.06, 2.4, 5.82], "O103": [8.25, 0.93, 2.82], "O104": [8.57, 8.74, 5.21], "O105": [7.83, 4.65, 0.16], "N106": [8.02, 10.21, 2.81]}}, {"charge": "0", "unpaired_electrons": 1, "carriers": "on or beside the defect", "formation_energy_in_hse06_ev": 4.17, "formation_energy_in_r2scan_ev": 4.07, "bonds_of_the_added_N": "O at 1.34, Al at 1.87, Al at 2.05 Å", "new_bonds_between_anions": ["O103–N106 at 1.34 Å"], "atoms_with_most_spin": [{"atom": "N106", "spin": 0.63}, {"atom": "O103", "spin": 0.29, "from_the_added_atom_angstrom": 1.3, "bonds": "N at 1.34, Al at 1.92 Å"}], "other_minima": [{"uncorrected_energy_over_this_in_hse06_ev": 0.39, "unpaired_electrons": 1}], "unpaired_electrons_tried_in_either_method": [1, 3], "starts": {"HSE06": 2, "r²SCAN": 28}, "largest_force_ev_per_angstrom": 0.027, "relaxed_positions_of_atoms_that_moved_over_0.15_angstrom": {"Al2": [-0.44, 8.14, 9.93], "Al3": [2.39, 3.41, 1.38], "Al4": [5.53, -0.06, 3.34], "Al5": [10.37, 6.16, 7.73], "Al6": [6.08, 7.32, 3.19], "Al7": [8.76, 0.11, 8.06], "Al8": [4.74, 4.29, 3.19], "Al9": [6.76, 8.14, 8.49], "Al10": [1.62, 3.86, 8.75], "Al11": [5.75, 2.54, 5.49], "Al13": [0.45, 4.92, 3.19], "Al14": [9.66, 9.96, 4.7], "Al16": [7.56, 4.57, 3.89], "Al17": [0.36, 1.75, 6.2], "Al19": [1.19, 5.62, 0.09], "Al21": [2.04, 9.55, 3.39], "Al22": [3.34, 6.71, 1.91], "Al23": [8.04, 9.05, 1.38], "Al24": [4.06, 2.44, 9.87], "Al25": [7.87, 5.62, 9.43], "Al26": [3.49, 9.62, 5.79], "Al27": [6.53, 3.81, 0.74], "Al28": [2.4, 7.56, 9.66], "Al29": [8.06, 1.27, 10.62], "Al30": [5.69, 0.77, 7.5], "Mg32": [3.0, 10.55, 0.79], "Mg33": [0.5, 1.52, 10.01], "Mg34": [8.1, 2.99, 7.44], "Mg36": [5.69, 0.18, 10.89], "Mg37": [9.69, 3.85, 0.67], "Mg40": [1.12, 9.63, 8.04], "Mg42": [3.45, 1.98, 4.21], "Mg43": [4.29, 5.28, 9.11], "Mg44": [10.5, 1.49, 2.52], "Mg45": [0.38, 7.45, 1.98], "O46": [5.41, 1.46, 4.15], "O47": [10.15, 6.84, 3.56], "O48": [1.17, 4.81, 7.27], "O49": [9.5, 6.12, 6.14], "O50": [1.25, 7.45, 0.16], "O51": [4.86, 0.97, 9.16], "O52": [2.28, 5.55, 9.45], "O53": [7.55, 10.15, 10.89], "O54": [5.72, 8.8, 4.04], "O56": [8.33, 7.44, 8.94], "O57": [8.54, 1.64, 8.93], "O58": [9.35, 8.25, 0.71], "O59": [0.77, 7.71, 8.37], "O60": [0.06, 5.53, 1.55], "O61": [7.24, 9.76, 7.73], "O62": [4.4, 3.77, 4.82], "O63": [-0.46, 5.46, 9.46], "O65": [2.31, 7.83, 2.82], "O66": [2.54, 5.25, 1.43], "O67": [2.93, 1.97, 0.24], "O68": [9.89, 0.18, 6.68], "O70": [-0.36, 9.89, 9.34], "O71": [6.76, 2.12, 0.46], "O72": [3.7, 3.1, 2.49], "O73": [0.95, 9.1, 4.69], "O75": [4.7, 6.15, 2.95], "O77": [2.6, -0.03, 7.24], "O78": [4.8, 10.32, 1.62], "O79": [1.17, 3.72, -0.21], "O81": [0.97, 3.3, 2.49], "O83": [6.44, 4.16, 2.54], "O85": [1.54, 0.09, 2.22], "O87": [-0.07, 11.59, 4.46], "O88": [3.26, 7.85, 5.7], "O89": [9.7, 1.88, 0.74], "O90": [3.96, 7.39, 0.43], "O91": [4.83, 3.89, 10.5], "O92": [1.16, 2.03, 8.19], "O93": [7.44, 4.67, 8.05], "O94": [6.62, 7.89, 1.57], "O95": [2.42, 9.44, 9.78], "O96": [4.48, 1.85, 6.66], "O99": [3.34, -0.11, 4.34], "O100": [6.11, 6.4, 9.63], "O101": [3.67, 7.61, 8.42], "O102": [2.05, 2.4, 5.8], "O103": [7.43, 0.16, 3.38], "O104": [8.54, 8.66, 5.31], "N106": [8.49, 9.83, 3.01]}}, {"charge": "−1", "unpaired_electrons": 0, "carriers": "on or beside the defect", "lowest_of_the_charges_tried_at_fermi_levels": "above 2.22 eV and below 3.64 eV", "formation_energy_in_hse06_ev": 6.02, "formation_energy_in_r2scan_ev": 5.03, "correction_included_in_hse06_ev": 0.11, "bonds_of_the_added_N": "O at 1.51, Al at 1.85, Al at 1.86, Al at 1.87 Å", "new_bonds_between_anions": ["O80–N106 at 1.51 Å"], "other_minima": [{"uncorrected_energy_over_this_in_hse06_ev": 1.56, "unpaired_electrons": 0}], "unpaired_electrons_tried_in_either_method": [0, 2], "starts": {"HSE06": 2, "r²SCAN": 33}, "largest_force_ev_per_angstrom": 0.026, "relaxed_positions_of_atoms_that_moved_over_0.15_angstrom": {"Al9": [6.69, 8.35, 8.56], "Al15": [5.6, 7.73, 0.48], "Al22": [3.33, 7.16, 1.94], "Mg39": [6.48, 8.74, 5.76], "O74": [5.52, 8.87, 9.74], "O75": [5.06, 7.1, 2.25], "O80": [6.3, 6.78, 4.89], "O86": [5.92, 7.39, 7.32], "O90": [3.84, 8.06, 0.43], "O94": [7.12, 8.08, 1.44], "O100": [5.72, 6.2, 10.09], "N106": [7.48, 6.44, 4.01]}}, {"charge": "−2", "unpaired_electrons": 1, "carriers": "on or beside the defect", "formation_energy_in_hse06_ev": 10.27, "formation_energy_in_r2scan_ev": 8.19, "correction_included_in_hse06_ev": 0.53, "bonds_of_the_added_N": "Al at 1.83, Al at 1.85, Al at 1.90 Å", "atoms_with_most_spin": [{"atom": "N106", "spin": 0.7}, {"atom": "O80", "spin": 0.25, "from_the_added_atom_angstrom": 2.2, "bonds": "Al at 1.93, Mg at 1.99, Mg at 2.00, Al at 2.08 Å"}], "unpaired_electrons_tried_in_either_method": [1], "starts": {"HSE06": 2, "r²SCAN": 32}, "largest_force_ev_per_angstrom": 0.024, "relaxed_positions_of_atoms_that_moved_over_0.15_angstrom": {"Al6": [6.51, 7.59, 3.15], "Al7": [8.68, 0.1, 7.59], "Al9": [6.69, 8.4, 8.61], "Al14": [10.08, 9.41, 5.03], "Al15": [5.58, 7.72, 0.51], "Al16": [7.52, 4.61, 3.72], "Al20": [8.67, 7.11, 4.91], "Mg31": [6.33, 5.56, 6.51], "Mg39": [6.49, 8.76, 5.8], "O47": [10.15, 7.59, 3.98], "O57": [8.53, 1.59, 8.56], "O64": [9.27, 4.14, 3.94], "O74": [5.48, 8.88, 9.77], "O75": [5.06, 7.08, 2.35], "O80": [6.76, 6.9, 5.1], "O86": [5.89, 7.41, 7.42], "O90": [3.83, 8.03, 0.49], "O94": [7.06, 8.15, 1.41], "O100": [5.69, 6.19, 10.12], "O104": [8.6, 8.73, 5.7], "N106": [7.88, 6.36, 3.35]}}, {"charge": "−3", "unpaired_electrons": 0, "lowest_of_the_charges_tried_at_fermi_levels": "above 3.64 eV", "formation_energy_in_hse06_ev": 13.3, "formation_energy_in_r2scan_ev": 10.46, "correction_included_in_hse06_ev": 1.19, "bonds_of_the_added_N": "Al at 1.82, Al at 1.93, Al at 1.94, Al at 2.00 Å", "other_minima": [{"uncorrected_energy_over_this_in_hse06_ev": 0.4, "unpaired_electrons": 0}], "unpaired_electrons_tried_in_either_method": [0], "starts": {"HSE06": 2, "r²SCAN": 15}, "largest_force_ev_per_angstrom": 0.008, "relaxed_positions_of_atoms_that_moved_over_0.15_angstrom": {"Al3": [2.53, 2.2, 1.46], "Al11": [5.59, 2.63, 5.26], "Al12": [2.44, 1.77, 7.36], "Al13": [0.48, 4.06, 3.44], "Al14": [10.01, 9.28, 4.91], "Al15": [5.61, 7.74, 0.45], "Al17": [-0.09, 1.96, 5.63], "Al20": [8.91, 6.8, 4.75], "Al22": [3.33, 7.14, 1.92], "Al30": [5.33, 0.92, 7.24], "Mg42": [2.97, 1.98, 4.37], "Mg44": [9.76, 1.1, 2.5], "Mg45": [0.27, 7.07, 2.12], "O47": [10.2, 7.57, 3.78], "O49": [9.53, 6.17, 6.48], "O60": [0.44, 5.0, 1.87], "O61": [7.37, 9.67, 7.56], "O62": [4.15, 3.66, 4.49], "O64": [9.86, 2.49, 3.79], "O65": [2.38, 8.16, 3.03], "O66": [3.31, 5.32, 2.1], "O67": [3.13, 1.31, -0.1], "O68": [9.59, 0.41, 6.09], "O72": [4.19, 2.68, 1.76], "O75": [5.06, 7.13, 2.23], "O78": [5.32, 10.21, 1.44], "O80": [7.12, 6.55, 4.16], "O81": [1.84, 2.93, 2.93], "O82": [6.63, 1.84, 6.6], "O84": [1.44, 5.05, 4.82], "O85": [2.12, 0.43, 1.98], "O89": [9.97, 1.77, 0.55], "O90": [3.85, 7.99, 0.4], "O91": [5.12, 3.6, 10.24], "O92": [1.06, 2.01, 8.51], "O94": [7.18, 7.98, 1.45], "O96": [4.14, 1.95, 6.39], "O97": [6.62, 4.11, 5.28], "O102": [1.66, 2.31, 5.85], "O104": [8.53, 8.45, 5.38], "N106": [9.19, 5.01, 4.07]}}]}